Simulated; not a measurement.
{"material": "amorphous Ti₀.₇Sc₀.₃O₁.₁₃N₀.₄₈ on GaN", "family": "amorphous insulators on GaN and silicon carbide", "design": {"channel": "GaN", "host": "Ti", "guest": "Sc", "share": 0.3, "nitrogen": 0.3}, "what": "one periodic stack of amorphous Ti₀.₇Sc₀.₃O₁.₁₃N₀.₄₈ and GaN(0001), with two interfaces", "formula": "Ga120Sc13Ti30H18N143O54", "method": "Quenched from the melt with the learned potential PET-MAD, and partly relaxed in r²SCAN with the channel's inner planes held. The barriers use this stack's line-up, HSE06 edges for the channel, and dielectric-dependent PBE0 edges for the vibrating glass. The channel is two mirrored halves, whose backs are capped with hydrogen and face each other across a gap.", "check_against_measurements": {"summary": "Barriers for holes were compared with 18 photoemission values from three groups, mostly of simple oxides on GaN. A change of insulator within one group's values was 0.63 eV off, against 1.03 eV for predicting no change, but among the metal oxides alone it was hardly better than predicting no change. Barriers for electrons failed the same check (1.6 eV off, no better than no change), and oxynitrides, the interface's own dipole and the other properties are unchecked.", "properties": {"barrier for holes": {"bar": "missed, with an error in a change of 0.63 eV, where 0.5 was allowed and predicting no change gives 1.03", "least_change_taken_as_resolved": "0.65 eV"}}, "failed": {"barrier for electrons": "an error in a change of 1.63 eV, against a bar of 0.50 and 1.60 for predicting no change"}}, "known_limit": "Against 12 measured cases on GaN and SiC, ten of this method's conduction edges were within about 0.8 eV, as often high as low. MgO's was about 3 eV too low, and that of an oxide of Al and Ti 1.5 eV too high. So a change in the barrier for electrons between insulators was no better than predicting none.", "caveats": ["By our own rule, a cell is partly crystallised if its cations' strongest Bragg peak is over half a perfect crystal's. Glassy ones have 0.15 to 0.4 of it, and some lie between.", "The hybrid's gaps of these glasses can miss those of real films by about 2 eV either way. Silica's is 9.9 eV against a measured 8.9 (Afanas'ev and Stesmans, 2000), and MgO's barriers on GaN are 2.3 eV for holes and 0.1 for electrons, against a measured 1.2 and 2.8 (Supardan and colleagues, 2019)."], "against_photoemission": "This very pair wasn't compared. In the check's TiO₂ on GaN, the insulator's conduction edge over the channel's valence edge is 0.53 eV above one group's measured value, and the barrier for holes is 0.34 eV above one group's measured value. Nitrogen moves the valence edge, and this design may miss by another amount.", "quench_ps": 13.8, "partly_crystallised": false, "strongest_bragg_peak_of_the_cations": 0.189, "barriers_ev": {"electrons": 0.027, "holes": 0.133}, "r2scan_gap_at_one_k_point_ev": 1.968, "largest_force_left_ev_angstrom": 0.066, "structure_from_learned_potential": {"lattice_angstrom": [[9.567, 5.524, 0.0], [-9.567, 5.524, 0.0], [0.0, 0.0, 44.064]], "sites_fractional": [["Ga", 0.0016, 0.5052, 0.6353], ["Ga", 0.1619, 0.838, 0.6359], ["Ga", 0.0007, 0.0037, 0.638], ["Ga", 0.1652, 0.3395, 0.636], ["Ga", 0.3277, 0.6742, 0.6398], ["Ga", 0.3321, 0.1698, 0.6363], ["Ga", 0.4934, 0.5062, 0.6372], ["Ga", 0.6674, 0.8301, 0.6377], ["Ga", 0.5008, 0.007, 0.6381], ["Ga", 0.6696, 0.3433, 0.6373], ["Ga", 0.8346, 0.6717, 0.6373], ["Ga", 0.8332, 0.1753, 0.6325], ["N", 0.1662, 0.6732, 0.6219], ["N", 0.3337, 0.0039, 0.6222], ["N", 0.1662, 0.1719, 0.6224], ["N", 0.33, 0.5092, 0.6224], ["N", 0.501, 0.8371, 0.6248], ["N", 0.4986, 0.3387, 0.6234], ["N", 0.6648, 0.665, 0.6224], ["N", 0.8316, 0.0026, 0.6227], ["N", 0.6641, 0.1742, 0.622], ["N", 0.8346, 0.5063, 0.6216], ["N", 0.9958, 0.8377, 0.6214], ["N", 0.0011, 0.3395, 0.62], ["Ga", 0.1673, 0.6675, 0.5779], ["Ga", 0.3336, 0.0004, 0.578], ["Ga", 0.1663, 0.1671, 0.578], ["Ga", 0.333, 0.5017, 0.5782], ["Ga", 0.4999, 0.8334, 0.5791], ["Ga", 0.4999, 0.3342, 0.5784], ["Ga", 0.6667, 0.6662, 0.578], ["Ga", 0.8334, 0.9994, 0.5781], ["Ga", 0.6654, 0.1676, 0.5776], ["Ga", 0.8335, 0.5009, 0.5777], ["Ga", 0.9992, 0.8336, 0.5777], ["Ga", 0.0009, 0.3347, 0.5767], ["N", 0.0, 0.5, 0.5633], ["N", 0.1667, 0.8333, 0.5633], ["N", 0.0, 0.0, 0.5633], ["N", 0.1667, 0.3333, 0.5633], ["N", 0.3333, 0.6667, 0.5633], ["N", 0.3333, 0.1667, 0.5633], ["N", 0.5, 0.5, 0.5633], ["N", 0.6667, 0.8333, 0.5633], ["N", 0.5, 0.0, 0.5633], ["N", 0.6667, 0.3333, 0.5633], ["N", 0.8333, 0.6667, 0.5633], ["N", 0.8333, 0.1667, 0.5633], ["Ga", 0.0, 0.5, 0.5189], ["Ga", 0.1667, 0.8333, 0.5189], ["Ga", 0.0, 0.0, 0.5189], ["Ga", 0.1667, 0.3333, 0.5189], ["Ga", 0.3333, 0.6667, 0.5189], ["Ga", 0.3333, 0.1667, 0.5189], ["Ga", 0.5, 0.5, 0.5189], ["Ga", 0.6667, 0.8333, 0.5189], ["Ga", 0.5, 0.0, 0.5189], ["Ga", 0.6667, 0.3333, 0.5189], ["Ga", 0.8333, 0.6667, 0.5189], ["Ga", 0.8333, 0.1667, 0.5189], ["N", 0.1667, 0.6667, 0.5043], ["N", 0.3333, 1.0, 0.5043], ["N", 0.1667, 0.1667, 0.5043], ["N", 0.3333, 0.5, 0.5043], ["N", 0.5, 0.8333, 0.5043], ["N", 0.5, 0.3333, 0.5043], ["N", 0.6667, 0.6667, 0.5043], ["N", 0.8333, 1.0, 0.5043], ["N", 0.6667, 0.1667, 0.5043], ["N", 0.8333, 0.5, 0.5043], ["N", 0.0, 0.8333, 0.5043], ["N", 1.0, 0.3333, 0.5043], ["Ga", 0.1667, 0.6667, 0.4599], ["Ga", 0.3333, 1.0, 0.4599], ["Ga", 0.1667, 0.1667, 0.4599], ["Ga", 0.3333, 0.5, 0.4599], ["Ga", 0.5, 0.8333, 0.4599], ["Ga", 0.5, 0.3333, 0.4599], ["Ga", 0.6667, 0.6667, 0.4599], ["Ga", 0.8333, 1.0, 0.4599], ["Ga", 0.6667, 0.1667, 0.4599], ["Ga", 0.8333, 0.5, 0.4599], ["Ga", 0.0, 0.8333, 0.4599], ["Ga", 1.0, 0.3333, 0.4599], ["N", 0.0, 0.5, 0.4454], ["N", 0.1667, 0.8333, 0.4454], ["N", 0.0, 0.0, 0.4454], ["N", 0.1667, 0.3333, 0.4454], ["N", 0.3333, 0.6667, 0.4454], ["N", 0.3333, 0.1667, 0.4454], ["N", 0.5, 0.5, 0.4454], ["N", 0.6667, 0.8333, 0.4454], ["N", 0.5, 0.0, 0.4454], ["N", 0.6667, 0.3333, 0.4454], ["N", 0.8333, 0.6667, 0.4454], ["N", 0.8333, 0.1667, 0.4454], ["Ga", 0.0, 0.5, 0.401], ["Ga", 0.1667, 0.8333, 0.401], ["Ga", 0.0, 0.0, 0.401], ["Ga", 0.1667, 0.3333, 0.401], ["Ga", 0.3333, 0.6667, 0.401], ["Ga", 0.3333, 0.1667, 0.401], ["Ga", 0.5, 0.5, 0.401], ["Ga", 0.6667, 0.8333, 0.401], ["Ga", 0.5, 0.0, 0.401], ["Ga", 0.6667, 0.3333, 0.401], ["Ga", 0.8333, 0.6667, 0.401], ["Ga", 0.8333, 0.1667, 0.401], ["N", 0.1667, 0.6667, 0.3865], ["N", 0.3333, 1.0, 0.3865], ["N", 0.1667, 0.1667, 0.3865], ["N", 0.3333, 0.5, 0.3865], ["N", 0.5, 0.8333, 0.3865], ["N", 0.5, 0.3333, 0.3865], ["N", 0.6667, 0.6667, 0.3865], ["N", 0.8333, 1.0, 0.3865], ["N", 0.6667, 0.1667, 0.3865], ["N", 0.8333, 0.5, 0.3865], ["N", 0.0, 0.8333, 0.3865], ["N", 1.0, 0.3333, 0.3865], ["H", 0.3333, 1.0, 0.3633], ["H", 0.1667, 0.1667, 0.3633], ["H", 0.3333, 0.5, 0.3633], ["H", 0.5, 0.8333, 0.3633], ["H", 0.6667, 0.6667, 0.3633], ["H", 0.6667, 0.1667, 0.3633], ["H", 0.8333, 0.5, 0.3633], ["H", 0.0, 0.8333, 0.3633], ["H", 1.0, 0.3333, 0.3633], ["Ga", 0.9982, 0.4938, 0.0003], ["Ga", 0.1686, 0.8291, 0.0015], ["Ga", 0.9972, 0.9966, 0.9989], ["Ga", 0.16, 0.3252, 0.9989], ["Ga", 0.3337, 0.6611, 0.0022], ["Ga", 0.3282, 0.1648, 0.9995], ["Ga", 0.4986, 0.4978, 0.002], ["Ga", 0.6621, 0.8287, 0.9978], ["Ga", 0.4978, 0.0036, 0.999], ["Ga", 0.6656, 0.3351, 0.001], ["Ga", 0.8295, 0.6658, 0.0019], ["Ga", 0.8309, 0.166, 0.9991], ["N", 0.1656, 0.6613, 0.015], ["N", 0.3316, 0.9995, 0.0149], ["N", 0.1615, 0.1617, 0.0149], ["N", 0.3278, 0.4909, 0.015], ["N", 0.4988, 0.8354, 0.0132], ["N", 0.4964, 0.3293, 0.0147], ["N", 0.6637, 0.6676, 0.0158], ["N", 0.8286, 0.9962, 0.0124], ["N", 0.6652, 0.167, 0.0143], ["N", 0.8346, 0.5002, 0.0147], ["N", 0.0008, 0.8316, 0.0139], ["N", 0.9969, 0.3282, 0.0149], ["Ga", 0.1663, 0.6658, 0.0593], ["Ga", 0.3338, 0.0005, 0.0589], ["Ga", 0.1661, 0.1662, 0.0588], ["Ga", 0.332, 0.4978, 0.0592], ["Ga", 0.5007, 0.8345, 0.0584], ["Ga", 0.4992, 0.3323, 0.0591], ["Ga", 0.6663, 0.6675, 0.0595], ["Ga", 0.8326, 0.9995, 0.0579], ["Ga", 0.6667, 0.1666, 0.0587], ["Ga", 0.8339, 0.5, 0.0591], ["Ga", 0.0006, 0.8339, 0.0588], ["Ga", 0.9999, 0.3324, 0.0589], ["N", 0.0, 0.5, 0.0735], ["N", 0.1667, 0.8333, 0.0735], ["N", 0.0, 0.0, 0.0735], ["N", 0.1667, 0.3333, 0.0735], ["N", 0.3333, 0.6667, 0.0735], ["N", 0.3333, 0.1667, 0.0735], ["N", 0.5, 0.5, 0.0735], ["N", 0.6667, 0.8333, 0.0735], ["N", 0.5, 0.0, 0.0735], ["N", 0.6667, 0.3333, 0.0735], ["N", 0.8333, 0.6667, 0.0735], ["N", 0.8333, 0.1667, 0.0735], ["Ga", 0.0, 0.5, 0.1179], ["Ga", 0.1667, 0.8333, 0.1179], ["Ga", 0.0, 0.0, 0.1179], ["Ga", 0.1667, 0.3333, 0.1179], ["Ga", 0.3333, 0.6667, 0.1179], ["Ga", 0.3333, 0.1667, 0.1179], ["Ga", 0.5, 0.5, 0.1179], ["Ga", 0.6667, 0.8333, 0.1179], ["Ga", 0.5, 0.0, 0.1179], ["Ga", 0.6667, 0.3333, 0.1179], ["Ga", 0.8333, 0.6667, 0.1179], ["Ga", 0.8333, 0.1667, 0.1179], ["N", 0.1667, 0.6667, 0.1324], ["N", 0.3333, 1.0, 0.1324], ["N", 0.1667, 0.1667, 0.1324], ["N", 0.3333, 0.5, 0.1324], ["N", 0.5, 0.8333, 0.1324], ["N", 0.5, 0.3333, 0.1324], ["N", 0.6667, 0.6667, 0.1324], ["N", 0.8333, 1.0, 0.1324], ["N", 0.6667, 0.1667, 0.1324], ["N", 0.8333, 0.5, 0.1324], ["N", 0.0, 0.8333, 0.1324], ["N", 1.0, 0.3333, 0.1324], ["Ga", 0.1667, 0.6667, 0.1768], ["Ga", 0.3333, 1.0, 0.1768], ["Ga", 0.1667, 0.1667, 0.1768], ["Ga", 0.3333, 0.5, 0.1768], ["Ga", 0.5, 0.8333, 0.1768], ["Ga", 0.5, 0.3333, 0.1768], ["Ga", 0.6667, 0.6667, 0.1768], ["Ga", 0.8333, 1.0, 0.1768], ["Ga", 0.6667, 0.1667, 0.1768], ["Ga", 0.8333, 0.5, 0.1768], ["Ga", 0.0, 0.8333, 0.1768], ["Ga", 1.0, 0.3333, 0.1768], ["N", 0.0, 0.5, 0.1913], ["N", 0.1667, 0.8333, 0.1913], ["N", 0.0, 0.0, 0.1913], ["N", 0.1667, 0.3333, 0.1913], ["N", 0.3333, 0.6667, 0.1913], ["N", 0.3333, 0.1667, 0.1913], ["N", 0.5, 0.5, 0.1913], ["N", 0.6667, 0.8333, 0.1913], ["N", 0.5, 0.0, 0.1913], ["N", 0.6667, 0.3333, 0.1913], ["N", 0.8333, 0.6667, 0.1913], ["N", 0.8333, 0.1667, 0.1913], ["Ga", 0.0, 0.5, 0.2358], ["Ga", 0.1667, 0.8333, 0.2358], ["Ga", 0.0, 0.0, 0.2358], ["Ga", 0.1667, 0.3333, 0.2358], ["Ga", 0.3333, 0.6667, 0.2358], ["Ga", 0.3333, 0.1667, 0.2358], ["Ga", 0.5, 0.5, 0.2358], ["Ga", 0.6667, 0.8333, 0.2358], ["Ga", 0.5, 0.0, 0.2358], ["Ga", 0.6667, 0.3333, 0.2358], ["Ga", 0.8333, 0.6667, 0.2358], ["Ga", 0.8333, 0.1667, 0.2358], ["N", 0.1667, 0.6667, 0.2503], ["N", 0.3333, 1.0, 0.2503], ["N", 0.1667, 0.1667, 0.2503], ["N", 0.3333, 0.5, 0.2503], ["N", 0.5, 0.8333, 0.2503], ["N", 0.5, 0.3333, 0.2503], ["N", 0.6667, 0.6667, 0.2503], ["N", 0.8333, 1.0, 0.2503], ["N", 0.6667, 0.1667, 0.2503], ["N", 0.8333, 0.5, 0.2503], ["N", 0.0, 0.8333, 0.2503], ["N", 1.0, 0.3333, 0.2503], ["H", 0.3333, 1.0, 0.2734], ["H", 0.1667, 0.1667, 0.2734], ["H", 0.3333, 0.5, 0.2734], ["H", 0.5, 0.8333, 0.2734], ["H", 0.6667, 0.6667, 0.2734], ["H", 0.6667, 0.1667, 0.2734], ["H", 0.8333, 0.5, 0.2734], ["H", 0.0, 0.8333, 0.2734], ["H", 1.0, 0.3333, 0.2734], ["N", 0.2767, 0.1072, 0.793], ["O", 0.0229, 0.7695, 0.7921], ["O", 0.5195, 0.0187, 0.8398], ["O", 0.8584, 0.3736, 0.729], ["O", 0.5147, 0.0347, 0.6794], ["O", 0.8152, 0.2278, 0.7833], ["O", 0.5879, 0.3255, 0.9022], ["O", 0.6303, 0.8001, 0.955], ["O", 0.4086, 0.1895, 0.8588], ["Ti", 0.1407, 0.1352, 0.9347], ["Sc", 0.9271, 0.8177, 0.9254], ["O", 0.8484, 0.1898, 0.6743], ["Ti", 0.496, 0.0026, 0.7997], ["O", 0.5204, 0.5161, 0.9605], ["N", 0.2958, 0.775, 0.8546], ["Sc", 0.6721, 0.1965, 0.9338], ["O", 0.1781, 0.1185, 0.738], ["Ti", 0.6083, 0.7693, 0.815], ["Ti", 0.4114, 0.2514, 0.7649], ["O", 0.4851, 0.6749, 0.739], ["N", 0.3189, 0.8437, 0.7922], ["O", 0.9428, 0.0734, 0.7779], ["Sc", 0.5872, 0.1865, 0.8666], ["Ti", 0.6863, 0.5001, 0.8228], ["Sc", 0.1606, 0.9362, 0.7646], ["O", 0.8069, 0.6682, 0.9605], ["N", 0.5956, 0.8984, 0.787], ["N", 0.1324, 0.8923, 0.8448], ["O", 0.4163, 0.7256, 0.9051], ["Ti", 0.493, 0.6549, 0.9364], ["O", 0.4967, 0.4078, 0.7911], ["Sc", 0.914, 0.8296, 0.8469], ["N", 0.1251, 0.3966, 0.7333], ["Ti", 0.4052, 0.7349, 0.7706], ["Ti", 0.8568, 0.5096, 0.6998], ["O", 0.9548, 0.8373, 0.7383], ["O", 0.4605, 0.5029, 0.6788], ["N", 0.0083, 0.6421, 0.7325], ["Ti", 0.1553, 0.7381, 0.8198], ["N", 0.2907, 0.1396, 0.9569], ["O", 0.1511, 0.3059, 0.79], ["N", 0.1438, 0.9603, 0.9124], ["Ti", 0.1981, 0.8652, 0.8834], ["O", 0.7544, 0.8994, 0.7335], ["O", 0.5468, 0.1838, 0.7877], ["Ti", 0.0063, 0.1598, 0.818], ["O", 0.2813, 0.2904, 0.9009], ["O", 0.6744, 0.3624, 0.9587], ["N", 0.5333, 0.2457, 0.7334], ["Ti", 0.7659, 0.0302, 0.7591], ["O", 0.8466, 0.67, 0.6804], ["Sc", 0.907, 0.3947, 0.8157], ["O", 0.205, 0.8201, 0.9595], ["O", 0.4946, 0.0446, 0.9572], ["Ti", 0.885, 0.6541, 0.7623], ["O", 0.9868, 0.9832, 0.9562], ["Ti", 0.3083, 0.9929, 0.9397], ["Ti", 0.7123, 0.2918, 0.7619], ["Sc", 0.8171, 0.0266, 0.8765], ["O", 0.6347, 0.0718, 0.74], ["N", 0.9859, 0.4917, 0.6784], ["O", 0.9207, 0.1608, 0.7278], ["O", 0.5471, 0.5442, 0.9078], ["Ti", 0.8009, 0.7615, 0.712], ["O", 0.7325, 0.3556, 0.8439], ["Ti", 0.5383, 0.558, 0.7595], ["O", 0.2526, 0.662, 0.7412], ["O", 0.0251, 0.4837, 0.959], ["N", 0.1622, 0.1966, 0.8426], ["N", 0.292, 0.9399, 0.7286], ["Ti", 0.9828, 0.3155, 0.929], ["O", 0.6788, 0.3867, 0.679], ["Ti", 0.2517, 0.0928, 0.8346], ["O", 0.7021, 0.6812, 0.8], ["Ti", 0.09, 0.2199, 0.7518], ["O", 0.1531, 0.3641, 0.6775], ["O", 0.3815, 0.966, 0.9001], ["O", 0.86, 0.8745, 0.8886], ["Ti", 0.4731, 0.8666, 0.876], ["O", 0.8669, 0.9773, 0.8335], ["Sc", 0.1822, 0.6296, 0.9366], ["O", 0.3031, 0.6832, 0.6822], ["Sc", 0.3305, 0.4147, 0.8179], ["O", 0.8201, 0.1886, 0.9574], ["Sc", 0.3239, 0.5291, 0.7085], ["N", 0.8126, 0.6203, 0.8478], ["O", 0.9431, 0.2489, 0.8419], ["Ti", 0.1425, 0.3053, 0.8794], ["N", 0.1542, 0.853, 0.6781], ["Ti", 0.0701, 0.522, 0.7513], ["O", 0.0862, 0.5475, 0.7914], ["O", 0.3298, 0.1731, 0.6796], ["Sc", 0.4954, 0.3602, 0.6998], ["Sc", 0.8715, 0.5077, 0.8787], ["O", 0.3423, 0.6322, 0.9605], ["O", 0.7066, 0.8215, 0.6786], ["Ti", 0.1865, 0.5864, 0.8697], ["Ti", 0.1688, 0.0201, 0.6979], ["O", 0.5978, 0.8258, 0.8546], ["O", 0.8192, 0.6037, 0.9101], ["N", 0.711, 0.6012, 0.7361], ["N", 0.4336, 0.6235, 0.798], ["N", 0.0088, 0.0087, 0.6815], ["Ti", 0.1998, 0.7618, 0.7062], ["N", 0.0372, 0.5605, 0.8461], ["O", 0.8423, 0.3341, 0.9074], ["N", 0.4023, 0.3998, 0.7386], ["O", 0.2496, 0.4734, 0.8514], ["N", 0.1331, 0.4553, 0.9047], ["Ti", 0.4876, 0.0657, 0.7177], ["Ti", 0.9926, 0.3344, 0.6985], ["Ti", 0.6741, 0.5106, 0.9372], ["O", 0.1201, 0.2762, 0.9577], ["O", 0.1021, 0.6855, 0.9003], ["O", 0.6489, 0.0563, 0.8916], ["Ti", 0.466, 0.3767, 0.8851], ["Sc", 0.8319, 0.019, 0.6932], ["N", 0.7903, 0.468, 0.7845], ["O", 0.5091, 0.4566, 0.8472], ["N", 0.9943, 0.1728, 0.9035]]}, "structure_after_r2scan": {"lattice_angstrom": [[9.567, 5.524, 0.0], [-9.567, 5.524, 0.0], [0.0, 0.0, 44.064]], "sites_fractional": [["Ga", 0.0014, 0.5017, 0.6348], ["Ga", 0.1636, 0.8351, 0.6362], ["Ga", 0.0012, 0.0018, 0.637], ["Ga", 0.1663, 0.3376, 0.636], ["Ga", 0.3298, 0.6716, 0.6395], ["Ga", 0.3312, 0.1659, 0.6364], ["Ga", 0.4948, 0.5028, 0.6376], ["Ga", 0.6697, 0.8288, 0.6386], ["Ga", 0.5026, 0.0051, 0.6392], ["Ga", 0.6694, 0.3412, 0.6369], ["Ga", 0.8358, 0.6691, 0.6374], ["Ga", 0.8349, 0.173, 0.6332], ["N", 0.1674, 0.6704, 0.622], ["N", 0.3357, 0.0016, 0.6225], ["N", 0.1673, 0.1703, 0.6222], ["N", 0.3321, 0.5071, 0.6225], ["N", 0.503, 0.8358, 0.6252], ["N", 0.4981, 0.3355, 0.6233], ["N", 0.6661, 0.6635, 0.6229], ["N", 0.832, 0.0006, 0.6225], ["N", 0.6655, 0.172, 0.6226], ["N", 0.8348, 0.5041, 0.6215], ["N", 0.9975, 0.835, 0.6214], ["N", 0.0019, 0.3366, 0.62], ["Ga", 0.1675, 0.6673, 0.5779], ["Ga", 0.3341, 0.0002, 0.5782], ["Ga", 0.1666, 0.1671, 0.5779], ["Ga", 0.3332, 0.5016, 0.5783], ["Ga", 0.5004, 0.8336, 0.5794], ["Ga", 0.4997, 0.3338, 0.5784], ["Ga", 0.6668, 0.6661, 0.5784], ["Ga", 0.8331, 0.9992, 0.5781], ["Ga", 0.6655, 0.1672, 0.578], ["Ga", 0.8335, 0.5008, 0.5776], ["Ga", 0.9994, 0.8332, 0.5777], ["Ga", 0.0009, 0.3341, 0.5767], ["N", 0.0, 0.5, 0.5633], ["N", 0.1667, 0.8333, 0.5633], ["N", 0.0, 0.0, 0.5633], ["N", 0.1667, 0.3333, 0.5633], ["N", 0.3333, 0.6667, 0.5633], ["N", 0.3333, 0.1667, 0.5633], ["N", 0.5, 0.5, 0.5633], ["N", 0.6667, 0.8333, 0.5633], ["N", 0.5, 0.0, 0.5633], ["N", 0.6667, 0.3333, 0.5633], ["N", 0.8333, 0.6667, 0.5633], ["N", 0.8333, 0.1667, 0.5633], ["Ga", 0.0, 0.5, 0.5189], ["Ga", 0.1667, 0.8333, 0.5189], ["Ga", 0.0, 0.0, 0.5189], ["Ga", 0.1667, 0.3333, 0.5189], ["Ga", 0.3333, 0.6667, 0.5189], ["Ga", 0.3333, 0.1667, 0.5189], ["Ga", 0.5, 0.5, 0.5189], ["Ga", 0.6667, 0.8333, 0.5189], ["Ga", 0.5, 0.0, 0.5189], ["Ga", 0.6667, 0.3333, 0.5189], ["Ga", 0.8333, 0.6667, 0.5189], ["Ga", 0.8333, 0.1667, 0.5189], ["N", 0.1667, 0.6667, 0.5043], ["N", 0.3333, 1.0, 0.5043], ["N", 0.1667, 0.1667, 0.5043], ["N", 0.3333, 0.5, 0.5043], ["N", 0.5, 0.8333, 0.5043], ["N", 0.5, 0.3333, 0.5043], ["N", 0.6667, 0.6667, 0.5043], ["N", 0.8333, 1.0, 0.5043], ["N", 0.6667, 0.1667, 0.5043], ["N", 0.8333, 0.5, 0.5043], ["N", 0.0, 0.8333, 0.5043], ["N", 1.0, 0.3333, 0.5043], ["Ga", 0.1667, 0.6667, 0.4599], ["Ga", 0.3333, 1.0, 0.4599], ["Ga", 0.1667, 0.1667, 0.4599], ["Ga", 0.3333, 0.5, 0.4599], ["Ga", 0.5, 0.8333, 0.4599], ["Ga", 0.5, 0.3333, 0.4599], ["Ga", 0.6667, 0.6667, 0.4599], ["Ga", 0.8333, 1.0, 0.4599], ["Ga", 0.6667, 0.1667, 0.4599], ["Ga", 0.8333, 0.5, 0.4599], ["Ga", 0.0, 0.8333, 0.4599], ["Ga", 1.0, 0.3333, 0.4599], ["N", 0.0, 0.5, 0.4454], ["N", 0.1667, 0.8333, 0.4454], ["N", 0.0, 0.0, 0.4454], ["N", 0.1667, 0.3333, 0.4454], ["N", 0.3333, 0.6667, 0.4454], ["N", 0.3333, 0.1667, 0.4454], ["N", 0.5, 0.5, 0.4454], ["N", 0.6667, 0.8333, 0.4454], ["N", 0.5, 0.0, 0.4454], ["N", 0.6667, 0.3333, 0.4454], ["N", 0.8333, 0.6667, 0.4454], ["N", 0.8333, 0.1667, 0.4454], ["Ga", 0.0, 0.5, 0.401], ["Ga", 0.1667, 0.8333, 0.401], ["Ga", 0.0, 0.0, 0.401], ["Ga", 0.1667, 0.3333, 0.401], ["Ga", 0.3333, 0.6667, 0.401], ["Ga", 0.3333, 0.1667, 0.401], ["Ga", 0.5, 0.5, 0.401], ["Ga", 0.6667, 0.8333, 0.401], ["Ga", 0.5, 0.0, 0.401], ["Ga", 0.6667, 0.3333, 0.401], ["Ga", 0.8333, 0.6667, 0.401], ["Ga", 0.8333, 0.1667, 0.401], ["N", 0.1667, 0.6667, 0.3865], ["N", 0.3333, 1.0, 0.3865], ["N", 0.1667, 0.1667, 0.3865], ["N", 0.3333, 0.5, 0.3865], ["N", 0.5, 0.8333, 0.3865], ["N", 0.5, 0.3333, 0.3865], ["N", 0.6667, 0.6667, 0.3865], ["N", 0.8333, 1.0, 0.3865], ["N", 0.6667, 0.1667, 0.3865], ["N", 0.8333, 0.5, 0.3865], ["N", 0.0, 0.8333, 0.3865], ["N", 1.0, 0.3333, 0.3865], ["H", 0.3333, 1.0, 0.3633], ["H", 0.1667, 0.1667, 0.3633], ["H", 0.3333, 0.5, 0.3633], ["H", 0.5, 0.8333, 0.3633], ["H", 0.6667, 0.6667, 0.3633], ["H", 0.6667, 0.1667, 0.3633], ["H", 0.8333, 0.5, 0.3633], ["H", 0.0, 0.8333, 0.3633], ["H", 1.0, 0.3333, 0.3633], ["Ga", 0.0013, 0.4944, 0.9997], ["Ga", 0.1702, 0.8297, 0.0014], ["Ga", 0.0004, 0.9955, 0.9972], ["Ga", 0.1619, 0.3247, 0.9982], ["Ga", 0.3356, 0.6607, 0.0018], ["Ga", 0.3313, 0.1656, 0.9997], ["Ga", 0.5004, 0.4977, 0.0022], ["Ga", 0.664, 0.828, 0.9975], ["Ga", 0.5015, 0.0038, 0.9998], ["Ga", 0.6686, 0.3352, 0.0012], ["Ga", 0.8321, 0.6663, 0.0012], ["Ga", 0.8345, 0.1665, 0.9991], ["N", 0.1683, 0.662, 0.0147], ["N", 0.334, 0.9993, 0.015], ["N", 0.1628, 0.161, 0.0145], ["N", 0.3294, 0.4908, 0.0149], ["N", 0.5011, 0.8343, 0.0133], ["N", 0.4996, 0.3301, 0.0149], ["N", 0.6665, 0.6677, 0.0156], ["N", 0.832, 0.9957, 0.0118], ["N", 0.669, 0.1677, 0.0146], ["N", 0.8378, 0.5012, 0.0145], ["N", 0.0026, 0.8317, 0.0138], ["N", 1.0, 0.3293, 0.0148], ["Ga", 0.1665, 0.6658, 0.0591], ["Ga", 0.3337, 0.0005, 0.059], ["Ga", 0.1658, 0.166, 0.0584], ["Ga", 0.3319, 0.4976, 0.059], ["Ga", 0.5009, 0.8341, 0.0584], ["Ga", 0.4996, 0.3324, 0.0591], ["Ga", 0.6668, 0.6676, 0.0593], ["Ga", 0.8333, 0.9992, 0.0575], ["Ga", 0.6673, 0.1668, 0.0588], ["Ga", 0.8344, 0.5004, 0.0589], ["Ga", 0.0005, 0.834, 0.0585], ["Ga", 0.0003, 0.3327, 0.0587], ["N", 0.0, 0.5, 0.0735], ["N", 0.1667, 0.8333, 0.0735], ["N", 0.0, 0.0, 0.0735], ["N", 0.1667, 0.3333, 0.0735], ["N", 0.3333, 0.6667, 0.0735], ["N", 0.3333, 0.1667, 0.0735], ["N", 0.5, 0.5, 0.0735], ["N", 0.6667, 0.8333, 0.0735], ["N", 0.5, 0.0, 0.0735], ["N", 0.6667, 0.3333, 0.0735], ["N", 0.8333, 0.6667, 0.0735], ["N", 0.8333, 0.1667, 0.0735], ["Ga", 0.0, 0.5, 0.1179], ["Ga", 0.1667, 0.8333, 0.1179], ["Ga", 0.0, 0.0, 0.1179], ["Ga", 0.1667, 0.3333, 0.1179], ["Ga", 0.3333, 0.6667, 0.1179], ["Ga", 0.3333, 0.1667, 0.1179], ["Ga", 0.5, 0.5, 0.1179], ["Ga", 0.6667, 0.8333, 0.1179], ["Ga", 0.5, 0.0, 0.1179], ["Ga", 0.6667, 0.3333, 0.1179], ["Ga", 0.8333, 0.6667, 0.1179], ["Ga", 0.8333, 0.1667, 0.1179], ["N", 0.1667, 0.6667, 0.1324], ["N", 0.3333, 1.0, 0.1324], ["N", 0.1667, 0.1667, 0.1324], ["N", 0.3333, 0.5, 0.1324], ["N", 0.5, 0.8333, 0.1324], ["N", 0.5, 0.3333, 0.1324], ["N", 0.6667, 0.6667, 0.1324], ["N", 0.8333, 1.0, 0.1324], ["N", 0.6667, 0.1667, 0.1324], ["N", 0.8333, 0.5, 0.1324], ["N", 0.0, 0.8333, 0.1324], ["N", 1.0, 0.3333, 0.1324], ["Ga", 0.1667, 0.6667, 0.1768], ["Ga", 0.3333, 1.0, 0.1768], ["Ga", 0.1667, 0.1667, 0.1768], ["Ga", 0.3333, 0.5, 0.1768], ["Ga", 0.5, 0.8333, 0.1768], ["Ga", 0.5, 0.3333, 0.1768], ["Ga", 0.6667, 0.6667, 0.1768], ["Ga", 0.8333, 1.0, 0.1768], ["Ga", 0.6667, 0.1667, 0.1768], ["Ga", 0.8333, 0.5, 0.1768], ["Ga", 0.0, 0.8333, 0.1768], ["Ga", 1.0, 0.3333, 0.1768], ["N", 0.0, 0.5, 0.1913], ["N", 0.1667, 0.8333, 0.1913], ["N", 0.0, 0.0, 0.1913], ["N", 0.1667, 0.3333, 0.1913], ["N", 0.3333, 0.6667, 0.1913], ["N", 0.3333, 0.1667, 0.1913], ["N", 0.5, 0.5, 0.1913], ["N", 0.6667, 0.8333, 0.1913], ["N", 0.5, 0.0, 0.1913], ["N", 0.6667, 0.3333, 0.1913], ["N", 0.8333, 0.6667, 0.1913], ["N", 0.8333, 0.1667, 0.1913], ["Ga", 0.0, 0.5, 0.2358], ["Ga", 0.1667, 0.8333, 0.2358], ["Ga", 0.0, 0.0, 0.2358], ["Ga", 0.1667, 0.3333, 0.2358], ["Ga", 0.3333, 0.6667, 0.2358], ["Ga", 0.3333, 0.1667, 0.2358], ["Ga", 0.5, 0.5, 0.2358], ["Ga", 0.6667, 0.8333, 0.2358], ["Ga", 0.5, 0.0, 0.2358], ["Ga", 0.6667, 0.3333, 0.2358], ["Ga", 0.8333, 0.6667, 0.2358], ["Ga", 0.8333, 0.1667, 0.2358], ["N", 0.1667, 0.6667, 0.2503], ["N", 0.3333, 1.0, 0.2503], ["N", 0.1667, 0.1667, 0.2503], ["N", 0.3333, 0.5, 0.2503], ["N", 0.5, 0.8333, 0.2503], ["N", 0.5, 0.3333, 0.2503], ["N", 0.6667, 0.6667, 0.2503], ["N", 0.8333, 1.0, 0.2503], ["N", 0.6667, 0.1667, 0.2503], ["N", 0.8333, 0.5, 0.2503], ["N", 0.0, 0.8333, 0.2503], ["N", 1.0, 0.3333, 0.2503], ["H", 0.3333, 1.0, 0.2734], ["H", 0.1667, 0.1667, 0.2734], ["H", 0.3333, 0.5, 0.2734], ["H", 0.5, 0.8333, 0.2734], ["H", 0.6667, 0.6667, 0.2734], ["H", 0.6667, 0.1667, 0.2734], ["H", 0.8333, 0.5, 0.2734], ["H", 0.0, 0.8333, 0.2734], ["H", 1.0, 0.3333, 0.2734], ["N", 0.3004, 0.1208, 0.792], ["O", 0.0472, 0.7801, 0.7903], ["O", 0.5554, 0.0243, 0.8401], ["O", 0.8474, 0.3602, 0.7271], ["O", 0.5212, 0.0266, 0.681], ["O", 0.8434, 0.233, 0.7847], ["O", 0.5897, 0.3091, 0.9037], ["O", 0.6297, 0.7959, 0.9549], ["O", 0.4282, 0.1772, 0.8587], ["Ti", 0.1554, 0.1334, 0.9334], ["Sc", 0.9601, 0.8012, 0.9245], ["O", 0.855, 0.1853, 0.6749], ["Ti", 0.5376, 0.0119, 0.7994], ["O", 0.5212, 0.514, 0.9609], ["N", 0.3246, 0.7907, 0.8558], ["Sc", 0.679, 0.1945, 0.934], ["O", 0.1802, 0.1194, 0.7364], ["Ti", 0.6326, 0.7735, 0.8202], ["Ti", 0.4506, 0.259, 0.7682], ["O", 0.5107, 0.6771, 0.739], ["N", 0.3644, 0.8528, 0.7937], ["O", 0.9671, 0.0744, 0.7794], ["Sc", 0.6208, 0.1931, 0.8666], ["Ti", 0.7207, 0.503, 0.8262], ["Sc", 0.1747, 0.9504, 0.7632], ["O", 0.8162, 0.6694, 0.9596], ["N", 0.6341, 0.9004, 0.7901], ["N", 0.1553, 0.8956, 0.8435], ["O", 0.41, 0.7076, 0.9035], ["Ti", 0.4959, 0.6456, 0.9372], ["O", 0.5364, 0.4252, 0.7919], ["Sc", 0.9293, 0.8208, 0.8429], ["N", 0.1415, 0.4017, 0.7333], ["Ti", 0.4459, 0.7447, 0.7723], ["Ti", 0.8565, 0.4979, 0.6991], ["O", 0.9939, 0.8472, 0.7327], ["O", 0.4636, 0.4924, 0.6791], ["N", 0.0305, 0.6327, 0.7316], ["Ti", 0.1889, 0.7456, 0.8216], ["N", 0.3054, 0.1463, 0.9571], ["O", 0.1771, 0.3127, 0.7904], ["N", 0.1741, 0.9829, 0.9109], ["Ti", 0.2195, 0.8768, 0.8832], ["O", 0.7805, 0.9005, 0.7351], ["O", 0.5761, 0.1988, 0.7899], ["Ti", 0.0334, 0.1673, 0.819], ["O", 0.2917, 0.2902, 0.9006], ["O", 0.6808, 0.3599, 0.9593], ["N", 0.5443, 0.2371, 0.7336], ["Ti", 0.791, 0.029, 0.7612], ["O", 0.8519, 0.6635, 0.6802], ["Sc", 0.9471, 0.4104, 0.8165], ["O", 0.2014, 0.8232, 0.9593], ["O", 0.5037, 0.0433, 0.9585], ["Ti", 0.9172, 0.6529, 0.7617], ["O", 0.0032, 0.9769, 0.9548], ["Ti", 0.3218, 0.9984, 0.9406], ["Ti", 0.7411, 0.2966, 0.7637], ["Sc", 0.826, 0.9967, 0.8799], ["O", 0.6358, 0.0559, 0.7466], ["N", 0.9827, 0.4792, 0.6774], ["O", 0.9324, 0.1642, 0.7291], ["O", 0.5587, 0.5377, 0.9081], ["Ti", 0.8237, 0.7656, 0.7118], ["O", 0.7698, 0.3597, 0.8447], ["Ti", 0.559, 0.5563, 0.7585], ["O", 0.2906, 0.6777, 0.7416], ["O", 0.0332, 0.4882, 0.9584], ["N", 0.189, 0.2005, 0.8428], ["N", 0.3045, 0.9381, 0.7298], ["Ti", 0.9925, 0.3114, 0.9293], ["O", 0.677, 0.382, 0.6786], ["Ti", 0.2761, 0.0945, 0.834], ["O", 0.7498, 0.7085, 0.8118], ["Ti", 0.1079, 0.2257, 0.7522], ["O", 0.1555, 0.3593, 0.6774], ["O", 0.396, 0.9589, 0.9033], ["O", 0.8864, 0.8572, 0.8887], ["Ti", 0.4921, 0.8749, 0.8789], ["O", 0.8926, 0.9913, 0.8374], ["Sc", 0.1876, 0.6349, 0.936], ["O", 0.3094, 0.6777, 0.6822], ["Sc", 0.3612, 0.4154, 0.8177], ["O", 0.8302, 0.1899, 0.9576], ["Sc", 0.343, 0.5341, 0.7088], ["N", 0.8544, 0.6165, 0.8505], ["O", 0.9976, 0.2793, 0.8423], ["Ti", 0.1502, 0.3014, 0.8779], ["N", 0.1611, 0.8484, 0.6785], ["Ti", 0.1178, 0.5425, 0.7524], ["O", 0.1218, 0.5654, 0.7926], ["O", 0.3239, 0.1618, 0.6794], ["Sc", 0.4887, 0.3383, 0.6993], ["Sc", 0.9204, 0.5117, 0.8812], ["O", 0.3444, 0.6335, 0.9601], ["O", 0.7128, 0.8216, 0.6795], ["Ti", 0.2379, 0.5935, 0.8707], ["Ti", 0.1581, 0.0064, 0.6981], ["O", 0.6238, 0.8293, 0.8604], ["O", 0.8293, 0.5829, 0.9108], ["N", 0.7428, 0.6143, 0.7391], ["N", 0.4673, 0.6282, 0.7994], ["N", 0.0081, 0.0039, 0.6802], ["Ti", 0.2179, 0.7664, 0.7066], ["N", 0.085, 0.5762, 0.8471], ["O", 0.8487, 0.3257, 0.9074], ["N", 0.4243, 0.4004, 0.7395], ["O", 0.2916, 0.4785, 0.8534], ["N", 0.1345, 0.4608, 0.9028], ["Ti", 0.5006, 0.0578, 0.7203], ["Ti", 0.9998, 0.3326, 0.6988], ["Ti", 0.6853, 0.5079, 0.9367], ["O", 0.1256, 0.278, 0.9572], ["O", 0.1003, 0.7078, 0.9027], ["O", 0.6614, 0.0542, 0.894], ["Ti", 0.4776, 0.3682, 0.886], ["Sc", 0.8369, 0.0168, 0.6946], ["N", 0.8231, 0.4749, 0.7853], ["O", 0.5378, 0.4484, 0.8483], ["N", 0.007, 0.1737, 0.9032]]}, "definitions": "The barrier for holes is the channel's valence edge less the insulator's, and that for electrons is the insulator's conduction edge less the channel's. By our own rule, the glass's valence edge passes over one filled level for every 20 anions, which in oxides usually puts it 0.2 to 0.7 eV under the highest, and with nitrogen can put it further. Its conduction edge passes over up to as many empty levels that are spread over fewer than ten atoms.", "run_times": ["r²SCAN and HSE06 on the channel's crystal (4 atoms): 11 s on 16 vCPUs (Intel Xeon).", "melt, quench and vibrations of the glass with PET-MAD, 6 runs (107 atoms): 2,523 to 2,847 s each on 4 vCPUs (AMD EPYC).", "r²SCAN relaxation of the glass in the DFT code, 6 runs (107 atoms): 175 to 436 s each on 16 vCPUs (AMD EPYC).", "levels of the glass in the DFT code, once with HSE06 and twice with dielectric-dependent PBE0, 6 runs (107 atoms): 275 to 639 s each on 16 vCPUs (AMD EPYC, Intel Xeon).", "melt and quench of the insulator on the channel with PET-MAD, 10 runs (288 atoms): 622 to 2,831 s each on 16 vCPUs (AMD EPYC, Intel Xeon).", "r²SCAN relaxation of the stack in the DFT code, 10 runs (378 atoms): 328 to 604 s each on 16 vCPUs (AMD EPYC)."]}